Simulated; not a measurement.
{"material": "amorphous Si₅₅B₂₄P₂₁ oxide", "nominal_atomic_percent": {"B": 8.04, "O": 66.5, "P": 7.04, "Si": 18.43}, "how_its_cells_were_made": "The learned potential PET-MAD-S 1.6 cooled 6 melts of about 100 atoms (starting temperature 4200 to 4500 K) at 120 K/ps, with its pressure corrected to DFT's, to 45% of their starting temperature, and then to 300 K in a few ps. VASP, in r²SCAN+rVV10 without spin, then relaxed each glass's atoms and volume at 0 K. Springs kept the hot anions from pairing. So fast a quench leaves more disorder than a real glass has, and the composition may really crystallise or unmix.", "cell": "Number 3 of 6. One cell's values scatter about the glass's.", "atoms_in_the_cell": {"B": 9, "O": 69, "P": 7, "Si": 19}, "structure": {"method": "A learned potential's quench, last relaxed in r²SCAN+rVV10 by our DFT code.", "cubic_cell_side_angstrom": 11.312, "positions_angstrom": {"B": [[2.1, 7.77, 4.13], [10.51, 6.92, 11.27], [9.41, 2.06, 4.08], [1.39, 6.74, 10.16], [6.79, 5.66, 9.88], [4.67, 1.54, 0.72], [9.47, 3.63, 2.09], [3.24, 2.85, 5.3], [6.12, 6.5, 0.7]], "O": [[9.45, 5.98, 0.26], [1.6, 1.01, 8.29], [10.26, 9.65, 3.41], [2.68, 10.07, 9.23], [3.11, 11.1, 3.95], [1.75, 8.02, 10.45], [1.31, 10.54, 0.07], [11.18, 2.29, 6.75], [4.04, 2.18, 4.41], [4.84, 2.87, 0.44], [8.6, 1.52, 10.19], [2.45, 8.76, 4.95], [2.79, 10.64, 6.62], [9.22, 2.45, 2.81], [0.02, 1.54, 0.12], [5.66, 0.04, 3.94], [10.23, 3.8, 10.45], [11.05, 7.41, 1.28], [9.16, 2.88, 5.17], [6.48, 3.82, 3.51], [10.86, 3.71, 1.65], [9.67, 11.19, 8.41], [1.75, 5.85, 1.6], [3.23, 4.21, 5.36], [0.74, 10.8, 4.92], [6.32, 5.41, 1.54], [1.44, 3.65, 10.97], [5.9, 2.37, 9.38], [7.44, 8.72, 8.42], [1.39, 8.03, 2.96], [0.12, 6.34, 10.4], [9.12, 6.88, 7.46], [5.41, 8.68, 4.35], [8.18, 9.96, 10.6], [4.68, 6.42, 5.58], [10.14, 10.53, 0.54], [6.57, 11.14, 9.03], [6.98, 7.51, 6.18], [0.18, 6.26, 6.78], [8.61, 8.82, 1.42], [2.38, 6.47, 4.39], [9.05, 7.35, 3.44], [4.21, 0.64, 8.37], [7.67, 9.64, 3.68], [8.73, 2.14, 7.73], [5.18, 7.41, 1.1], [9.68, 4.47, 7.22], [8.54, 3.78, 0.95], [5.72, 9.78, 1.87], [9.88, 0.79, 4.33], [5.73, 9.17, 10.51], [5.61, 4.93, 10.17], [2.41, 2.18, 6.16], [7.99, 4.71, 9.96], [4.27, 1.13, 1.96], [6.78, 6.18, 8.53], [4.43, 5.31, 3.22], [9.51, 5.81, 5.23], [6.59, 6.38, 3.81], [0.37, 0.25, 2.38], [9.14, 4.88, 2.97], [6.89, 6.69, 10.91], [3.51, 9.37, 0.46], [3.58, 3.5, 9.53], [11.25, 6.12, 3.44], [1.39, 3.67, 8.28], [4.86, 0.6, 11.01], [9.94, 8.21, 10.69], [2.27, 5.82, 9.64]], "P": [[10.09, 5.9, 6.74], [5.99, 5.1, 3.04], [0.81, 6.78, 2.19], [9.74, 6.01, 3.72], [9.02, 4.59, 11.05], [9.27, 9.34, 0.13], [9.0, 1.1, 8.86]], "Si": [[5.91, 7.28, 5.01], [10.98, 11.07, 3.76], [2.15, 4.21, 9.62], [9.72, 2.92, 6.67], [5.37, 0.86, 9.46], [2.28, 10.37, 5.12], [8.92, 8.92, 3.02], [0.2, 0.1, 0.78], [7.52, 7.28, 7.69], [0.03, 3.17, 0.21], [6.07, 9.87, 3.45], [2.32, 9.49, 10.69], [2.8, 11.23, 8.12], [3.67, 5.56, 4.65], [1.35, 2.34, 7.38], [5.04, 8.96, 0.64], [5.03, 3.47, 10.23], [4.28, 0.84, 3.55], [6.93, 9.67, 9.59]]}}, "density": {"method": "The volume that VASP's r²SCAN+rVV10 gave after the learned potential's quench.", "known_error": "It was 4% from the measured density (root mean square) in 45 oxide glasses and dense films.", "g_per_cm3": 2.24}, "thermal_conductivity": {"method": "Calculated by the harmonic theory of Allen and Feldman, in r²SCAN+rVV10 without spin, by our plane-wave PAW DFT code. That relaxed the cell's atoms again at its volume, to 0.003 eV/Å, and found its force constants by perturbation theory, at 500 eV and Γ. They were interpolated to 4×4×4 wavevectors, with the long-ranged forces of the Born charges. A mode's diffusivity sums its couplings to the others by the heat flux, and we gave that sum's delta function a Gaussian's standard deviation of 1.5 meV, which is four spacings of the lower half of the modes. The modes have Bose–Einstein statistics, and the structure is frozen at every temperature. Anharmonicity, the long free paths of sound waves, any electrons' heat and a film's interfaces are left out.", "known_error": "It usually reads low, and it failed its check on films. For about 55 bulk oxide glasses at room temperature, it gave a median 0.8 of the measured value, and 0.65 to 1.1 for eight in ten. About a quarter of those were measured as diffusivities, which we multiplied by our own heat capacities. For 19 oxide and nitride films the median was 0.8 too, but that range was 0.5 to 1.6, and it predicted the changes between one laboratory's films no better than assuming none. In–Zn and In–Ga–Zn oxides read 0.45 to 0.75, and no oxide of Hf or Zr could be checked. Other temperatures are nearly unchecked, and the cold values can be much lower still, as Si₃N₄'s was at 100 K.", "at_300_k_w_per_m_k": 0.798, "along_x_y_and_z_at_300_k_w_per_m_k": [0.718, 0.873, 0.801], "by_temperature_w_per_m_k": {"100 K": 0.4, "150 K": 0.551, "200 K": 0.659, "250 K": 0.738, "300 K": 0.798, "400 K": 0.882, "500 K": 0.936, "600 K": 0.972}}, "dielectric_response": {"method": "Perturbation theory in r²SCAN+rVV10 by our DFT code, on a shifted 2×2×2 mesh, with the ions' part from the harmonic modes at Γ. One soft mode can dominate that part in a cell.", "known_error": "These weren't themselves checked against measurements. In 356 oxide cells both constants were a median 2% above those of a method in VASP, whose static constant erred by about 25% against measured oxides. That one was 1.6 to 1.8 times too high for five of nine films with much La or Zr, and only 0.4 to 0.6 of the four highest measured constants, those of Nb₂O₅, SrTa₂O₆, LaLuO₃ and a bismuth borate.", "electronic_dielectric_constant": 2.2, "static_dielectric_constant": 3.94, "mean_born_charges_e": {"B": 2.38, "O": -1.56, "P": 3.32, "Si": 3.33}}, "run_times": ["r²SCAN+rVV10 relaxation, perturbation theory with a field and Allen–Feldman sums in our DFT code (104 atoms): 458 s on 16 vCPUs (AMD EPYC)."]}